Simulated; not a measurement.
{"film": "amorphous InGaZnO₄", "defect": "two H in an oxygen vacancy", "series": "Pairs of H in oxygen vacancies in amorphous InGaZnO₄, from site to site", "method": "Plane-wave PAW DFT in our DFT code, at the one k-point (¼, ¼, ¼) and at the film's own fixed lattice. r²SCAN found the structures, with the middle of a smooth cutoff at 330 eV in the searches and then at 540 eV. HSE06, DD-PBE0 and HISS are single points at those structures, at 510 eV. DD-PBE0 has 1/ε∞ = 0.276 of exact exchange, by the film's calculated ε∞, and HISS is a double range-separated hybrid. An even number of electrons was relaxed without spin, and then tested for a lower magnetic state in r²SCAN, but in the hybrids only at saddles with a narrow gap. \"HSE06, relaxed\" is no single point, but has each structure converged again in HSE06. At each charge DFT relaxed starting structures about the site, and for a full shell that stayed there a learned potential proposed more. The lowest form at the site was taken, which needn't be the lowest in the cell. Where hops were searched, it then settled, step by step, into any lower minimum that it reaches with its electrons kept, either over less than 0.2 eV or, if that minimum is no hop away, by a way no higher than its lowest hop. Values are for the settled form unless they say otherwise. At charge 0 only forms with both H on metals were searched, and others may lie lower. At +2, which was searched less widely, the pair is H₂, or one H on metal with a hydroxyl near it. A formation energy has the Fermi level at the conduction edge, counts O from ½O₂ and H from ½H₂ at rest, and has Kumagai and Oba's correction for a charge's images. A level (q/q′) is the Fermi level at which those charges tie. Levels are counted from the same method's conduction edge in the perfect cell, with its atoms at rest, so a negative one is in the gap and a positive one in the band. That edge is at Γ, from a 2×2×2 mesh. Electrons that spread over more than a quarter of the atoms are the band's, and give no value. Atoms' shares and charges, lengths and harmonic wavenumbers are r²SCAN's. A free energy adds the ideal gas and three modes for each atom that comes or goes, and no other change in the film's vibrations or edges. To see whether the glass itself had relaxed, each full shell's form was undone, with any missing O put back in the best of up to 25 holes. A form one hop away wasn't, and may include such a gain. It's the end of one of the lowest few hops, and others may end lower. In, Ga and Zn count as bonded to O within 2.65, 2.35 and 2.5 Å, and to H within 2.45, 2.2 and 2.25. A bond to O is broken or made if it passes that by 0.15 Å on both sides. Coordinates are in Å from the O, the vacant site, the H or the middle of two H.", "film's_making": "The film is modelled by 8 cubic, periodic and stoichiometric cells of 168 atoms, with no surface and no hydrogen of their own. A learned potential cooled each from a melt, at 10 K/ps from 1,900 to 700 K, at no pressure. r²SCAN relaxed the cells to zero pressure, though a cube keeps a shear stress of about 1 GPa, and aged them: it put a vacancy (neutral, and +2) or a proton at each O, or a hydride beside each metal atom, relaxed, undid that and relaxed again, and kept any form that was over 0.04 eV lower with no O–O or metal–metal bond. A wider search can still find lower ones. A sputtered or ALD film isn't made so, and its structure may differ.", "known_errors": "At 34 sites r²SCAN's search was repeated with twice the effort and another seed. Of their 60 forms, 49 kept their energy within 0.05 eV. Seven came out lower, by up to 0.4 eV (about 30% of r²SCAN's gap), and four higher, by up to 0.75. Forms in five compositions were relaxed again in cells eight times as large, in r²SCAN at the lower cutoff and with no new search. Some bare vacancies then gave their electrons to the band, and fell by 0.4 to 1.5 eV (30% of r²SCAN's gap or more), so the small cell can hold forms that a film wouldn't. They were all three neutral ones whose filled level lay within 0.3 eV of the conduction edge, three of 13 from there to 0.7, and seven of nine at +1 within 0.6, but none of 13 deeper forms. With electrons kept at the defect, 39 levels moved by 0.05 eV (root mean square; 4% of that gap), and 81 formation energies by 0.06, but 20 others, in which more than five atoms move over 0.5 Å, by 0.18 (15%). At the same structures, 16 r²SCAN levels differed in VASP by 0.04 eV, and 40 formation energies by 0.07 (root mean squares; 3 and 5% of the gap). From each method's conduction edge, 29 levels lay on average 0.57 eV higher in r²SCAN than in the RPA with G₀W₀'s edge, and 0.40 higher in HSE06 (19 and 14% of G₀W₀'s gap). DD-PBE0's and HISS's differed from the RPA's by 2 and 5% of it (root mean squares), though their gaps are 17% wider.", "lab_check": "We found no measured thermodynamic level or formation energy of this defect in an amorphous film, so those and their trends with composition are unchecked. HSE06's gap of amorphous InGaZnO₄ is 21% under measured ones, and DD-PBE0's and HISS's are 8 to 9% over.", "cell": {"atoms": "In24 Ga24 Zn24 O96", "side_Å": 12.85, "film's_density_g/cm³": 5.84}, "site": "cell 7, site 117 (InGaZn), an O that was chosen at random, apart from its cell's others", "that_O_in_the_perfect_film": {"its_metals_(and_how_many_O_each_has)": "Ga at 1.82 Å (4 O), Zn at 2.01 Å (4 O), In at 2.11 Å (5 O)", "Bader_charge_e": -1.3, "electron's_potential_energy_over_the_mean_at_O_eV": -0.24, "atoms_within_3.5_Å_xyz": "O 0.00 0.00 0.00; Ga -0.12 -0.08 1.82; Zn 1.79 -0.23 -0.87; In -0.86 1.76 -0.79; Zn -0.53 -2.51 -1.33; O 1.36 -2.13 -1.53; O 1.14 0.97 2.58; O -1.77 0.51 2.42; O -0.39 1.35 -2.73; O 0.25 -1.76 2.57; O 3.08 0.66 0.25; O -2.93 1.15 -0.45; O -1.66 -1.47 -2.50"}, "cell's_gap_eV": {"r²SCAN": 1.25, "HSE06": 2.35, "DD-PBE0": 3.3, "HISS": 3.25, "HSE06, relaxed": 2.42}, "calculated_static_permittivity_in_the_correction": 13.1, "charges": [{"charge": "+2", "starting_structures": "31", "hydrogen_is": "one H on metal and a hydroxyl", "hydrogen": [{"nearest_O_Å": 2.83, "its_metals": "Ga at 1.60 Å (3 O), In at 2.39 Å (5 O)", "other_H_Å": 3.184, "Bader_charge_e": -0.44}, {"nearest_O_Å": 1.002, "next_O_Å": 1.62, "between_those_O_Å": 2.62, "nearest_O's_metals": "Zn at 2.01 Å (4 O), Zn at 2.02 Å (5 O), In at 2.17 Å (6 O)", "other_H_Å": 3.184, "Bader_charge_e": 0.62}], "from_the_chosen_site_Å": 1.39, "film's_change": {"furthest_move": "Zn by 0.80 Å", "move_over_0.5_Å": "2 Zn and 1 O", "bonds_broken": "2 Zn–O", "bonds_made": "1 In–O"}, "atoms_within_3.5_Å_xyz": "H -0.83 -0.13 1.35; H 0.83 0.13 -1.35; O -0.58 0.92 -1.45; Zn 1.58 -0.96 0.61; O 1.68 -0.39 -1.31; O 0.42 -2.35 0.03; In -1.59 1.79 0.15; O 2.44 0.43 1.47; Zn -1.40 -0.50 -2.61; Ga -0.88 -0.25 2.95; Zn -1.40 -2.77 -0.11; O -2.38 -1.61 -1.29; Zn 0.33 2.19 -2.60", "H's_wavenumbers_cm⁻¹": [2953, 1705, 1104, 1050, 666, 582], "formation_energy_eV": {"r²SCAN": 2.53, "HSE06": 2.77, "DD-PBE0": 3.58, "HISS": 3.63, "HSE06, relaxed": 2.81}, "of_which_the_images'_correction_in_r²SCAN_eV": 0.39, "to_add_for_a_free_energy_eV": {"for its H, against 0.05 bar of H₂": {"100 °C": 0.73}, "note": "Those two gases can't be in equilibrium together. In H₂, water sets a far lower potential for O, which wasn't calculated."}}, {"charge": "+1", "starting_structures": "2, of which 1 trapped their charge elsewhere in the film and 1 gave electrons to the conduction band", "no_form": "r²SCAN found none here, and the hybrids weren't tried."}, {"charge": "0", "starting_structures": "39", "hydrogen_is": "two H on metals", "hydrogen": [{"nearest_O_Å": 2.556, "its_metals": "Ga at 1.60 Å (3 O), In at 2.19 Å (4 O)", "other_H_Å": 2.408, "Bader_charge_e": -0.46}, {"nearest_O_Å": 2.549, "its_metals": "Zn at 1.63 Å (3 O), Ga at 1.84 Å (5 O)", "other_H_Å": 2.408, "Bader_charge_e": -0.47}], "from_the_chosen_site_Å": 1.05, "film's_change": {"furthest_move": "Zn by 0.92 Å", "move_over_0.5_Å": "3 Zn and 6 O", "bonds_broken": "1 In–O, 1 Ga–O and 4 Zn–O", "bonds_made": "1 In–O and 5 Zn–O"}, "atoms_within_3.5_Å_xyz": "H 0.36 1.15 0.00; H -0.36 -1.15 0.00; Ga 0.30 0.93 1.58; Zn -0.06 -1.47 -1.56; O 0.69 -0.74 2.31; Ga -0.06 -2.39 1.32; O 1.85 -1.06 -1.86; Zn 2.27 0.87 -1.46; O -1.34 1.52 2.23; In -0.64 2.72 -1.16; O 0.58 1.74 -2.48; O -1.32 -0.58 -2.75; O -2.57 1.88 -0.65; O -1.79 -1.85 2.19; O 1.52 2.08 2.30; O 1.59 -3.02 0.62", "H's_wavenumbers_cm⁻¹": [1771, 1573, 1016, 732, 669, 623], "formation_energy_eV": {"r²SCAN": 3.93, "HSE06": 3.8, "DD-PBE0": 3.8, "HISS": 3.97, "HSE06, relaxed": 3.8}, "a_lower_form_one_hop_away": {"hop": "from two H on metals to one H on metal and a hydroxyl", "barrier_in_r²SCAN_eV": 1.08, "formation_energy_eV": {"r²SCAN": 3.73, "HSE06": 3.55, "DD-PBE0": 3.57, "HISS": 3.89, "HSE06, relaxed": 3.56}}, "to_add_for_a_free_energy_eV": {"note": "Those two gases can't be in equilibrium together. In H₂, water sets a far lower potential for O, which wasn't calculated."}}], "level_(+2/0)_from_the_conduction_edge_eV": {"r²SCAN": 0.7, "HSE06": 0.52, "DD-PBE0": 0.11, "HISS": 0.17, "HSE06, relaxed": 0.5}, "that_level_with_the_lower_forms_one_hop_away_eV": {"r²SCAN": 0.6, "HSE06": 0.39, "DD-PBE0": 0.0, "HISS": 0.13, "HSE06, relaxed": 0.37}, "stable_charge_at_the_conduction_edge,_before_any_hop": {"r²SCAN": "+2", "HSE06": "+2", "DD-PBE0": "+2", "HISS": "+2", "HSE06, relaxed": "+2"}, "those_methods_agree_on_it": true, "formation_energy_of_this_site's_vacancy_with_no_H,_before_any_settling_elsewhere,_by_charge_eV": {"+2": {"r²SCAN": 3.88, "HSE06": 3.91, "DD-PBE0": 4.72, "HISS": 4.74, "HSE06, relaxed": 3.99}, "0": {"r²SCAN": 3.69, "HSE06": 3.46, "DD-PBE0": 3.5, "HISS": 3.77, "HSE06, relaxed": 3.46}}, "energy_of_filling_it_from_H₂,_for_each_H,_with_electrons_at_the_conduction_edge_eV": {"from charge 0 to 0": {"r²SCAN": 0.12, "HSE06": 0.17, "DD-PBE0": 0.15, "HISS": 0.1, "HSE06, relaxed": 0.17}, "from charge +2 to 0": {"r²SCAN": 0.02, "HSE06": -0.06, "DD-PBE0": -0.46, "HISS": -0.38, "HSE06, relaxed": -0.09}}, "notes": ["At charge 0, the film doesn't go back once the defect is undone, but in r²SCAN stays 0.09 eV over where it began.", "In DD-PBE0, the other charge is the stable one after that hop."], "note_on_the_runs": "A run of rough relaxations has up to four, with the time of all and the steps of the longest.", "run_times": ["rough r²SCAN relaxations of a search, in our DFT code, 30 runs (168 to 169 atoms): 43 to 861 s each on 8 vCPUs (AMD EPYC).", "relaxations with a learned potential, and not DFT, 2 runs (169 atoms): 4 to 5 s each on one shared H100.", "r²SCAN relaxation and single point, in our DFT code, 3 runs (168 to 169 atoms): 232 to 305 s each on 8 vCPUs (AMD EPYC).", "single points in HSE06, DD-PBE0, HISS, with the search for lower states, in our DFT code, 3 runs (168 to 169 atoms): 38 to 51 s each on one H200.", "HSE06 relaxation and single point, in our DFT code, 3 runs (168 to 169 atoms): 24 to 27 s each on one H200.", "r²SCAN force constants by finite differences, in our DFT code, 3 runs (168 to 169 atoms): 245 to 755 s each on 8 vCPUs (AMD EPYC).", "the molecule O₂ in each method, in our DFT code (2 atoms): 231 s on 8 vCPUs (AMD EPYC).", "the molecule H₂ in each method, in our DFT code (2 atoms): 114 s on 8 vCPUs (AMD EPYC).", "r²SCAN relaxation and single point, in our DFT code (168 atoms): 13 s on one H200.", "single points in r²SCAN, HSE06, DD-PBE0, HISS, with the search for lower states, in our DFT code (168 atoms): 134 s on one H200.", "single points in HSE06, with the search for lower states, in our DFT code (168 atoms): 43 s on one H200."]}